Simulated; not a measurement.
{"series": "Trapped holes in amorphous In–Ga oxide (In:Ga = 1:5)", "what_changes": "the site", "about": "These values are gathered from the members' own records, and the series may have further members that aren't given here. A pair of members is compared in the methods that have both. The methods disagree on it if two put it in opposite orders, each by more than any stated margin, and it's otherwise too close to tell if one is within that margin. Signs are counted likewise. A percentage is null where the mean size is within the margin. Agreement between methods doesn't show that they're right.", "quantities": [{"quantity": "the level (+2/0) from the conduction edge, in eV", "methods_and_checks": ["Plane-wave PAW DFT in our DFT code, in periodic amorphous cells of about 72 metal atoms that a learned potential quenched and r²SCAN relaxed. r²SCAN found the structures, and the hybrids are single points there. DD-PBE0 has 1/ε∞ of exact exchange, and HISS is a double range-separated hybrid. Each site is an O that was chosen for having the largest share of its cell's highest filled level in r²SCAN. \"HSE06, relaxed\" is no single point, but has each structure converged again in HSE06. At each charge DFT relaxed starting structures about the site. Where a first round of those gave a form of the wanted sort, with an even number of electrons, a learned potential proposed more. The lowest form of that sort was taken, which needn't be the lowest in the cell. Where hops were searched, it then settled, step by step, into any lower minimum that it reaches with its charge kept, either over less than 0.2 eV or, if that minimum is no hop away, by a way no higher than its lowest hop. The film wasn't annealed about it. No atom comes or goes, and charge 0 is the perfect film. At +2 two O are bonded, as a peroxide. The first starts lay within about 3.5 Å of the chosen O, and were followed wherever they relaxed to. At +1 one hole is trapped, within 4.2 Å of the chosen O, and may lie on other atoms. A single hole counts as trapped if two atoms have at least 0.45 of its spin in r²SCAN, by Hirshfeld's moments. r²SCAN tends to spread a hole, and to distort the film too little about it. It may find none where a hybrid would, and the hybrids' single points may bind one too weakly. That, or a missed form, would make the correlation energy U too low. So a hole was also relaxed in HSE06 directly, with the metals pushed back from one O near the defect, and the spin set there. It began from r²SCAN's lowest minimum, or from the form with no hole, and r²SCAN's starts may include its result. In \"HSE06, relaxed\", levels and comparisons between sites take the lower of the two forms, unless that hole went over 4.2 Å away. Where it's over 0.1 eV the lower, those comparisons leave out the other methods' values that involve this charge, as a film's means always do. They leave out those values in every method where HSE06's hole didn't stay at the defect, and r²SCAN's lies over 0.2 eV above one that spread or went elsewhere. A formation energy has the Fermi level at the same method's conduction edge and has Kumagai and Oba's correction for a charge's images. A level (q/q′) is the Fermi level at which those charges' lowest forms tie. Unless they say otherwise, levels are counted from the same method's conduction edge in the perfect cell, with its atoms at rest, so a positive one is in the band. The valence edge is that cell's highest filled level, and a level under it means that the holes would rather be in the band. Two charges' forms may lie at different places, and what is calculated from both then includes the energy of that move. A site that has no such form, as one that traps nothing, has no value. At 30 sites of ten such defects in three compositions, r²SCAN's search was repeated with up to twice the starts and other random shakes. Of their 55 forms, 51 kept their energy within 0.05 eV. The other four differed by 0.3 to 0.5 eV (20 to 35% of r²SCAN's mean gap), two each way, so a search can miss a lower form. In cells four times as large, relaxed again in r²SCAN at the lower cutoff and with no new search, 55 formation energies moved by 0.13 eV, and 39 levels by 0.12 (root mean squares; both about 9% of that gap). Those of charged added O, of two holes and of two trapped electrons moved by up to 0.5. One lone hole spread further there. At the same structures, 16 r²SCAN levels differed in VASP by 0.04 eV, and 47 formation energies by 0.08 (root mean squares; 3 and 6% of that gap). From each method's conduction edge, 27 two-electron levels of added O, and of N, F or Cl in an O's place, lay on average 0.60 eV higher in r²SCAN than in the RPA with G₀W₀'s edge, and 0.42 higher in HSE06 (20 and 14% of G₀W₀'s gap). DD-PBE0's and HISS's differed from the RPA's by 2 and 4% of it (root mean squares). No energy or level of this defect in an amorphous film was compared with a measurement, so those and their trends with composition are unchecked. We found no sound measured energy of a peroxide of In, Ga or Zn. In crystals, the enthalpies of making Li₂O₂, SrO₂ and BaO₂ from their metals' oxides and O₂ were compared with measured ones, at 298 K and with r²SCAN's harmonic modes. HSE06's were too high by 0.29 eV for each added O (a root mean square; 49% of their size), which misses our bar of 0.2 eV, DD-PBE0's by 49%, HISS's by 41% and r²SCAN's by 27%. HSE06's changes between metals were off by 17% of the measured changes, within our bar of 50%. In crystalline β-Ga₂O₃ a spin resonance is put down to a hole that traps itself on one O, though that is disputed. r²SCAN's search found none there, which is a miss. HSE06's direct relaxation was added after that, and so doesn't count, but traps one, with its level 0.14 eV (3% of the gap) over the valence edge. HSE06's gap of amorphous InGaZnO₄ is 21% under measured ones, and DD-PBE0's and HISS's are 8 to 9% over."], "members": [{"member": "cell 1, site 160", "r²SCAN": -2.12, "HSE06": -2.33, "DD-PBE0": -2.84, "HISS": -2.79, "HSE06, relaxed": -2.36}, {"member": "cell 2, site 137", "r²SCAN": -2.01, "HSE06": -2.24, "DD-PBE0": -2.76, "HISS": -2.76, "HSE06, relaxed": -2.25}, {"member": "cell 3, site 177", "note": "Its defect led to a lower form of the cell.", "r²SCAN": -1.8, "HSE06": -2.02, "DD-PBE0": -2.53, "HISS": -2.49, "HSE06, relaxed": -2.05}, {"member": "cell 4, site 130", "r²SCAN": -1.98, "HSE06": -2.19, "DD-PBE0": -2.7, "HISS": -2.68, "HSE06, relaxed": -2.2}, {"member": "cell 5, site 145", "r²SCAN": -2.0, "HSE06": -2.26, "DD-PBE0": -2.79, "HISS": -2.8, "HSE06, relaxed": -2.3}, {"member": "cell 6, site 138", "r²SCAN": -1.75, "HSE06": -1.98, "DD-PBE0": -2.49, "HISS": -2.46, "HSE06, relaxed": -1.99}, {"member": "cell 7, site 145", "r²SCAN": -1.81, "HSE06": -2.0, "DD-PBE0": -2.51, "HISS": -2.41, "HSE06, relaxed": -2.03}, {"member": "cell 8, site 130", "r²SCAN": -1.65, "HSE06": -1.91, "DD-PBE0": -2.44, "HISS": -2.44, "HSE06, relaxed": -1.93}], "agreement": {"margin": 0.05, "all methods": {"on_each_member's_sign": {"agree": 8, "disagree": 0}, "on_each_pair's_order": {"agree": 17, "disagree": 0, "too_close_to_tell": 11}}, "HSE06 against r²SCAN": {"on_each_member's_sign": {"agree": 8, "disagree": 0}, "on_each_pair's_order": {"agree": 22, "disagree": 0, "too_close_to_tell": 6}, "mean_difference": -0.226, "mean_absolute_difference_as_percent_of_the_mean_size": 12.0, "mean_absolute_difference_in_changes_between_members_as_percent_of_their_mean_size": 15.1}, "DD-PBE0 against r²SCAN": {"on_each_member's_sign": {"agree": 8, "disagree": 0}, "on_each_pair's_order": {"agree": 20, "disagree": 0, "too_close_to_tell": 8}, "mean_difference": -0.742, "mean_absolute_difference_as_percent_of_the_mean_size": 39.3, "mean_absolute_difference_in_changes_between_members_as_percent_of_their_mean_size": 20.1}, "HISS against r²SCAN": {"on_each_member's_sign": {"agree": 8, "disagree": 0}, "on_each_pair's_order": {"agree": 17, "disagree": 0, "too_close_to_tell": 11}, "mean_difference": -0.714, "mean_absolute_difference_as_percent_of_the_mean_size": 37.8, "mean_absolute_difference_in_changes_between_members_as_percent_of_their_mean_size": 40.9}, "HSE06, relaxed against r²SCAN": {"on_each_member's_sign": {"agree": 8, "disagree": 0}, "on_each_pair's_order": {"agree": 22, "disagree": 0, "too_close_to_tell": 6}, "mean_difference": -0.249, "mean_absolute_difference_as_percent_of_the_mean_size": 13.2, "mean_absolute_difference_in_changes_between_members_as_percent_of_their_mean_size": 16.6}}}, {"quantity": "the level (+2/+1) from the conduction edge, in eV", "methods_and_checks": ["Plane-wave PAW DFT in our DFT code, in periodic amorphous cells of about 72 metal atoms that a learned potential quenched and r²SCAN relaxed. r²SCAN found the structures, and the hybrids are single points there. DD-PBE0 has 1/ε∞ of exact exchange, and HISS is a double range-separated hybrid. Each site is an O that was chosen for having the largest share of its cell's highest filled level in r²SCAN. \"HSE06, relaxed\" is no single point, but has each structure converged again in HSE06. At each charge DFT relaxed starting structures about the site. Where a first round of those gave a form of the wanted sort, with an even number of electrons, a learned potential proposed more. The lowest form of that sort was taken, which needn't be the lowest in the cell. Where hops were searched, it then settled, step by step, into any lower minimum that it reaches with its charge kept, either over less than 0.2 eV or, if that minimum is no hop away, by a way no higher than its lowest hop. The film wasn't annealed about it. No atom comes or goes, and charge 0 is the perfect film. At +2 two O are bonded, as a peroxide. The first starts lay within about 3.5 Å of the chosen O, and were followed wherever they relaxed to. At +1 one hole is trapped, within 4.2 Å of the chosen O, and may lie on other atoms. A single hole counts as trapped if two atoms have at least 0.45 of its spin in r²SCAN, by Hirshfeld's moments. r²SCAN tends to spread a hole, and to distort the film too little about it. It may find none where a hybrid would, and the hybrids' single points may bind one too weakly. That, or a missed form, would make the correlation energy U too low. So a hole was also relaxed in HSE06 directly, with the metals pushed back from one O near the defect, and the spin set there. It began from r²SCAN's lowest minimum, or from the form with no hole, and r²SCAN's starts may include its result. In \"HSE06, relaxed\", levels and comparisons between sites take the lower of the two forms, unless that hole went over 4.2 Å away. Where it's over 0.1 eV the lower, those comparisons leave out the other methods' values that involve this charge, as a film's means always do. They leave out those values in every method where HSE06's hole didn't stay at the defect, and r²SCAN's lies over 0.2 eV above one that spread or went elsewhere. A formation energy has the Fermi level at the same method's conduction edge and has Kumagai and Oba's correction for a charge's images. A level (q/q′) is the Fermi level at which those charges' lowest forms tie. Unless they say otherwise, levels are counted from the same method's conduction edge in the perfect cell, with its atoms at rest, so a positive one is in the band. The valence edge is that cell's highest filled level, and a level under it means that the holes would rather be in the band. Two charges' forms may lie at different places, and what is calculated from both then includes the energy of that move. A site that has no such form, as one that traps nothing, has no value. At 30 sites of ten such defects in three compositions, r²SCAN's search was repeated with up to twice the starts and other random shakes. Of their 55 forms, 51 kept their energy within 0.05 eV. The other four differed by 0.3 to 0.5 eV (20 to 35% of r²SCAN's mean gap), two each way, so a search can miss a lower form. In cells four times as large, relaxed again in r²SCAN at the lower cutoff and with no new search, 55 formation energies moved by 0.13 eV, and 39 levels by 0.12 (root mean squares; both about 9% of that gap). Those of charged added O, of two holes and of two trapped electrons moved by up to 0.5. One lone hole spread further there. At the same structures, 16 r²SCAN levels differed in VASP by 0.04 eV, and 47 formation energies by 0.08 (root mean squares; 3 and 6% of that gap). From each method's conduction edge, 27 two-electron levels of added O, and of N, F or Cl in an O's place, lay on average 0.60 eV higher in r²SCAN than in the RPA with G₀W₀'s edge, and 0.42 higher in HSE06 (20 and 14% of G₀W₀'s gap). DD-PBE0's and HISS's differed from the RPA's by 2 and 4% of it (root mean squares). No energy or level of this defect in an amorphous film was compared with a measurement, so those and their trends with composition are unchecked. We found no sound measured energy of a peroxide of In, Ga or Zn. In crystals, the enthalpies of making Li₂O₂, SrO₂ and BaO₂ from their metals' oxides and O₂ were compared with measured ones, at 298 K and with r²SCAN's harmonic modes. HSE06's were too high by 0.29 eV for each added O (a root mean square; 49% of their size), which misses our bar of 0.2 eV, DD-PBE0's by 49%, HISS's by 41% and r²SCAN's by 27%. HSE06's changes between metals were off by 17% of the measured changes, within our bar of 50%. In crystalline β-Ga₂O₃ a spin resonance is put down to a hole that traps itself on one O, though that is disputed. r²SCAN's search found none there, which is a miss. HSE06's direct relaxation was added after that, and so doesn't count, but traps one, with its level 0.14 eV (3% of the gap) over the valence edge. HSE06's gap of amorphous InGaZnO₄ is 21% under measured ones, and DD-PBE0's and HISS's are 8 to 9% over."], "members": [{"member": "cell 1, site 160", "r²SCAN": -2.24, "HSE06": -2.24, "DD-PBE0": -2.72, "HISS": -2.6, "HSE06, relaxed": -2.27}, {"member": "cell 2, site 137", "r²SCAN": -2.09, "HSE06": -2.08, "DD-PBE0": -2.58, "HISS": -2.55, "HSE06, relaxed": -2.1}, {"member": "cell 3, site 177", "note": "Its defect led to a lower form of the cell. Its charges' forms lie 3.8 Å apart.", "r²SCAN": -1.73, "HSE06": -1.76, "DD-PBE0": -2.26, "HISS": -2.16, "HSE06, relaxed": -1.79}, {"member": "cell 4, site 130", "r²SCAN": -2.13, "HSE06": -2.14, "DD-PBE0": -2.63, "HISS": -2.57, "HSE06, relaxed": -2.14}, {"member": "cell 5, site 145", "note": "Its charges' forms lie 4.0 Å apart.", "r²SCAN": -1.92, "HSE06": -1.96, "DD-PBE0": -2.46, "HISS": -2.38, "HSE06, relaxed": -2.01}, {"member": "cell 6, site 138", "r²SCAN": -1.79, "HSE06": -1.76, "DD-PBE0": -2.25, "HISS": -2.16, "HSE06, relaxed": -1.78}, {"member": "cell 7, site 145", "note": "Its charges' forms lie 3.9 Å apart.", "r²SCAN": -1.64, "HSE06": -1.58, "DD-PBE0": -2.07, "HISS": -1.85, "HSE06, relaxed": -1.63}, {"member": "cell 8, site 130", "note": "Its charges' forms lie 6.5 Å apart.", "r²SCAN": -1.46, "HSE06": -1.55, "DD-PBE0": -2.13, "HISS": -2.18, "HSE06, relaxed": -1.58}], "agreement": {"margin": 0.05, "all methods": {"on_each_member's_sign": {"agree": 8, "disagree": 0}, "on_each_pair's_order": {"agree": 21, "disagree": 1, "too_close_to_tell": 6}}, "HSE06 against r²SCAN": {"on_each_member's_sign": {"agree": 8, "disagree": 0}, "on_each_pair's_order": {"agree": 25, "disagree": 0, "too_close_to_tell": 3}, "mean_difference": -0.00875, "mean_absolute_difference_as_percent_of_the_mean_size": 1.8, "mean_absolute_difference_in_changes_between_members_as_percent_of_their_mean_size": 16.8}, "DD-PBE0 against r²SCAN": {"on_each_member's_sign": {"agree": 8, "disagree": 0}, "on_each_pair's_order": {"agree": 25, "disagree": 1, "too_close_to_tell": 2}, "mean_difference": -0.512, "mean_absolute_difference_as_percent_of_the_mean_size": 27.3, "mean_absolute_difference_in_changes_between_members_as_percent_of_their_mean_size": 24.6}, "HISS against r²SCAN": {"on_each_member's_sign": {"agree": 8, "disagree": 0}, "on_each_pair's_order": {"agree": 21, "disagree": 1, "too_close_to_tell": 6}, "mean_difference": -0.431, "mean_absolute_difference_as_percent_of_the_mean_size": 23.0, "mean_absolute_difference_in_changes_between_members_as_percent_of_their_mean_size": 47.7}, "HSE06, relaxed against r²SCAN": {"on_each_member's_sign": {"agree": 8, "disagree": 0}, "on_each_pair's_order": {"agree": 25, "disagree": 0, "too_close_to_tell": 3}, "mean_difference": -0.0375, "mean_absolute_difference_as_percent_of_the_mean_size": 2.3, "mean_absolute_difference_in_changes_between_members_as_percent_of_their_mean_size": 17.3}}}, {"quantity": "the level (+1/0) from the conduction edge, in eV", "methods_and_checks": ["Plane-wave PAW DFT in our DFT code, in periodic amorphous cells of about 72 metal atoms that a learned potential quenched and r²SCAN relaxed. r²SCAN found the structures, and the hybrids are single points there. DD-PBE0 has 1/ε∞ of exact exchange, and HISS is a double range-separated hybrid. Each site is an O that was chosen for having the largest share of its cell's highest filled level in r²SCAN. \"HSE06, relaxed\" is no single point, but has each structure converged again in HSE06. At each charge DFT relaxed starting structures about the site. Where a first round of those gave a form of the wanted sort, with an even number of electrons, a learned potential proposed more. The lowest form of that sort was taken, which needn't be the lowest in the cell. Where hops were searched, it then settled, step by step, into any lower minimum that it reaches with its charge kept, either over less than 0.2 eV or, if that minimum is no hop away, by a way no higher than its lowest hop. The film wasn't annealed about it. No atom comes or goes, and charge 0 is the perfect film. At +2 two O are bonded, as a peroxide. The first starts lay within about 3.5 Å of the chosen O, and were followed wherever they relaxed to. At +1 one hole is trapped, within 4.2 Å of the chosen O, and may lie on other atoms. A single hole counts as trapped if two atoms have at least 0.45 of its spin in r²SCAN, by Hirshfeld's moments. r²SCAN tends to spread a hole, and to distort the film too little about it. It may find none where a hybrid would, and the hybrids' single points may bind one too weakly. That, or a missed form, would make the correlation energy U too low. So a hole was also relaxed in HSE06 directly, with the metals pushed back from one O near the defect, and the spin set there. It began from r²SCAN's lowest minimum, or from the form with no hole, and r²SCAN's starts may include its result. In \"HSE06, relaxed\", levels and comparisons between sites take the lower of the two forms, unless that hole went over 4.2 Å away. Where it's over 0.1 eV the lower, those comparisons leave out the other methods' values that involve this charge, as a film's means always do. They leave out those values in every method where HSE06's hole didn't stay at the defect, and r²SCAN's lies over 0.2 eV above one that spread or went elsewhere. A formation energy has the Fermi level at the same method's conduction edge and has Kumagai and Oba's correction for a charge's images. A level (q/q′) is the Fermi level at which those charges' lowest forms tie. Unless they say otherwise, levels are counted from the same method's conduction edge in the perfect cell, with its atoms at rest, so a positive one is in the band. The valence edge is that cell's highest filled level, and a level under it means that the holes would rather be in the band. Two charges' forms may lie at different places, and what is calculated from both then includes the energy of that move. A site that has no such form, as one that traps nothing, has no value. At 30 sites of ten such defects in three compositions, r²SCAN's search was repeated with up to twice the starts and other random shakes. Of their 55 forms, 51 kept their energy within 0.05 eV. The other four differed by 0.3 to 0.5 eV (20 to 35% of r²SCAN's mean gap), two each way, so a search can miss a lower form. In cells four times as large, relaxed again in r²SCAN at the lower cutoff and with no new search, 55 formation energies moved by 0.13 eV, and 39 levels by 0.12 (root mean squares; both about 9% of that gap). Those of charged added O, of two holes and of two trapped electrons moved by up to 0.5. One lone hole spread further there. At the same structures, 16 r²SCAN levels differed in VASP by 0.04 eV, and 47 formation energies by 0.08 (root mean squares; 3 and 6% of that gap). From each method's conduction edge, 27 two-electron levels of added O, and of N, F or Cl in an O's place, lay on average 0.60 eV higher in r²SCAN than in the RPA with G₀W₀'s edge, and 0.42 higher in HSE06 (20 and 14% of G₀W₀'s gap). DD-PBE0's and HISS's differed from the RPA's by 2 and 4% of it (root mean squares). No energy or level of this defect in an amorphous film was compared with a measurement, so those and their trends with composition are unchecked. We found no sound measured energy of a peroxide of In, Ga or Zn. In crystals, the enthalpies of making Li₂O₂, SrO₂ and BaO₂ from their metals' oxides and O₂ were compared with measured ones, at 298 K and with r²SCAN's harmonic modes. HSE06's were too high by 0.29 eV for each added O (a root mean square; 49% of their size), which misses our bar of 0.2 eV, DD-PBE0's by 49%, HISS's by 41% and r²SCAN's by 27%. HSE06's changes between metals were off by 17% of the measured changes, within our bar of 50%. In crystalline β-Ga₂O₃ a spin resonance is put down to a hole that traps itself on one O, though that is disputed. r²SCAN's search found none there, which is a miss. HSE06's direct relaxation was added after that, and so doesn't count, but traps one, with its level 0.14 eV (3% of the gap) over the valence edge. HSE06's gap of amorphous InGaZnO₄ is 21% under measured ones, and DD-PBE0's and HISS's are 8 to 9% over."], "members": [{"member": "cell 1, site 160", "r²SCAN": -2.0, "HSE06": -2.43, "DD-PBE0": -2.96, "HISS": -2.99, "HSE06, relaxed": -2.45}, {"member": "cell 2, site 137", "r²SCAN": -1.93, "HSE06": -2.39, "DD-PBE0": -2.93, "HISS": -2.98, "HSE06, relaxed": -2.4}, {"member": "cell 3, site 177", "note": "Its defect led to a lower form of the cell.", "r²SCAN": -1.87, "HSE06": -2.28, "DD-PBE0": -2.81, "HISS": -2.81, "HSE06, relaxed": -2.31}, {"member": "cell 4, site 130", "r²SCAN": -1.84, "HSE06": -2.24, "DD-PBE0": -2.77, "HISS": -2.8, "HSE06, relaxed": -2.27}, {"member": "cell 5, site 145", "r²SCAN": -2.09, "HSE06": -2.56, "DD-PBE0": -3.12, "HISS": -3.22, "HSE06, relaxed": -2.59}, {"member": "cell 6, site 138", "r²SCAN": -1.72, "HSE06": -2.19, "DD-PBE0": -2.73, "HISS": -2.75, "HSE06, relaxed": -2.21}, {"member": "cell 7, site 145", "r²SCAN": -1.97, "HSE06": -2.42, "DD-PBE0": -2.95, "HISS": -2.98, "HSE06, relaxed": -2.42}, {"member": "cell 8, site 130", "r²SCAN": -1.85, "HSE06": -2.26, "DD-PBE0": -2.76, "HISS": -2.71, "HSE06, relaxed": -2.28}], "agreement": {"margin": 0.05, "all methods": {"on_each_member's_sign": {"agree": 8, "disagree": 0}, "on_each_pair's_order": {"agree": 20, "disagree": 0, "too_close_to_tell": 8}}, "HSE06 against r²SCAN": {"on_each_member's_sign": {"agree": 8, "disagree": 0}, "on_each_pair's_order": {"agree": 21, "disagree": 0, "too_close_to_tell": 7}, "mean_difference": -0.438, "mean_absolute_difference_as_percent_of_the_mean_size": 22.9, "mean_absolute_difference_in_changes_between_members_as_percent_of_their_mean_size": 25.2}, "DD-PBE0 against r²SCAN": {"on_each_member's_sign": {"agree": 8, "disagree": 0}, "on_each_pair's_order": {"agree": 20, "disagree": 0, "too_close_to_tell": 8}, "mean_difference": -0.97, "mean_absolute_difference_as_percent_of_the_mean_size": 50.8, "mean_absolute_difference_in_changes_between_members_as_percent_of_their_mean_size": 37.8}, "HISS against r²SCAN": {"on_each_member's_sign": {"agree": 8, "disagree": 0}, "on_each_pair's_order": {"agree": 20, "disagree": 0, "too_close_to_tell": 8}, "mean_difference": -0.996, "mean_absolute_difference_as_percent_of_the_mean_size": 52.2, "mean_absolute_difference_in_changes_between_members_as_percent_of_their_mean_size": 70.1}, "HSE06, relaxed against r²SCAN": {"on_each_member's_sign": {"agree": 8, "disagree": 0}, "on_each_pair's_order": {"agree": 22, "disagree": 0, "too_close_to_tell": 6}, "mean_difference": -0.457, "mean_absolute_difference_as_percent_of_the_mean_size": 24.0, "mean_absolute_difference_in_changes_between_members_as_percent_of_their_mean_size": 23.1}}}, {"quantity": "the level (+2/0) over the valence edge, in eV", "methods_and_checks": ["Plane-wave PAW DFT in our DFT code, in periodic amorphous cells of about 72 metal atoms that a learned potential quenched and r²SCAN relaxed. r²SCAN found the structures, and the hybrids are single points there. DD-PBE0 has 1/ε∞ of exact exchange, and HISS is a double range-separated hybrid. Each site is an O that was chosen for having the largest share of its cell's highest filled level in r²SCAN. \"HSE06, relaxed\" is no single point, but has each structure converged again in HSE06. At each charge DFT relaxed starting structures about the site. Where a first round of those gave a form of the wanted sort, with an even number of electrons, a learned potential proposed more. The lowest form of that sort was taken, which needn't be the lowest in the cell. Where hops were searched, it then settled, step by step, into any lower minimum that it reaches with its charge kept, either over less than 0.2 eV or, if that minimum is no hop away, by a way no higher than its lowest hop. The film wasn't annealed about it. No atom comes or goes, and charge 0 is the perfect film. At +2 two O are bonded, as a peroxide. The first starts lay within about 3.5 Å of the chosen O, and were followed wherever they relaxed to. At +1 one hole is trapped, within 4.2 Å of the chosen O, and may lie on other atoms. A single hole counts as trapped if two atoms have at least 0.45 of its spin in r²SCAN, by Hirshfeld's moments. r²SCAN tends to spread a hole, and to distort the film too little about it. It may find none where a hybrid would, and the hybrids' single points may bind one too weakly. That, or a missed form, would make the correlation energy U too low. So a hole was also relaxed in HSE06 directly, with the metals pushed back from one O near the defect, and the spin set there. It began from r²SCAN's lowest minimum, or from the form with no hole, and r²SCAN's starts may include its result. In \"HSE06, relaxed\", levels and comparisons between sites take the lower of the two forms, unless that hole went over 4.2 Å away. Where it's over 0.1 eV the lower, those comparisons leave out the other methods' values that involve this charge, as a film's means always do. They leave out those values in every method where HSE06's hole didn't stay at the defect, and r²SCAN's lies over 0.2 eV above one that spread or went elsewhere. A formation energy has the Fermi level at the same method's conduction edge and has Kumagai and Oba's correction for a charge's images. A level (q/q′) is the Fermi level at which those charges' lowest forms tie. Unless they say otherwise, levels are counted from the same method's conduction edge in the perfect cell, with its atoms at rest, so a positive one is in the band. The valence edge is that cell's highest filled level, and a level under it means that the holes would rather be in the band. Two charges' forms may lie at different places, and what is calculated from both then includes the energy of that move. A site that has no such form, as one that traps nothing, has no value. At 30 sites of ten such defects in three compositions, r²SCAN's search was repeated with up to twice the starts and other random shakes. Of their 55 forms, 51 kept their energy within 0.05 eV. The other four differed by 0.3 to 0.5 eV (20 to 35% of r²SCAN's mean gap), two each way, so a search can miss a lower form. In cells four times as large, relaxed again in r²SCAN at the lower cutoff and with no new search, 55 formation energies moved by 0.13 eV, and 39 levels by 0.12 (root mean squares; both about 9% of that gap). Those of charged added O, of two holes and of two trapped electrons moved by up to 0.5. One lone hole spread further there. At the same structures, 16 r²SCAN levels differed in VASP by 0.04 eV, and 47 formation energies by 0.08 (root mean squares; 3 and 6% of that gap). From each method's conduction edge, 27 two-electron levels of added O, and of N, F or Cl in an O's place, lay on average 0.60 eV higher in r²SCAN than in the RPA with G₀W₀'s edge, and 0.42 higher in HSE06 (20 and 14% of G₀W₀'s gap). DD-PBE0's and HISS's differed from the RPA's by 2 and 4% of it (root mean squares). No energy or level of this defect in an amorphous film was compared with a measurement, so those and their trends with composition are unchecked. We found no sound measured energy of a peroxide of In, Ga or Zn. In crystals, the enthalpies of making Li₂O₂, SrO₂ and BaO₂ from their metals' oxides and O₂ were compared with measured ones, at 298 K and with r²SCAN's harmonic modes. HSE06's were too high by 0.29 eV for each added O (a root mean square; 49% of their size), which misses our bar of 0.2 eV, DD-PBE0's by 49%, HISS's by 41% and r²SCAN's by 27%. HSE06's changes between metals were off by 17% of the measured changes, within our bar of 50%. In crystalline β-Ga₂O₃ a spin resonance is put down to a hole that traps itself on one O, though that is disputed. r²SCAN's search found none there, which is a miss. HSE06's direct relaxation was added after that, and so doesn't count, but traps one, with its level 0.14 eV (3% of the gap) over the valence edge. HSE06's gap of amorphous InGaZnO₄ is 21% under measured ones, and DD-PBE0's and HISS's are 8 to 9% over."], "members": [{"member": "cell 1, site 160", "r²SCAN": -0.03, "HSE06": 0.86, "DD-PBE0": 1.54, "HISS": 1.39, "HSE06, relaxed": 0.87}, {"member": "cell 2, site 137", "r²SCAN": 0.05, "HSE06": 0.95, "DD-PBE0": 1.62, "HISS": 1.45, "HSE06, relaxed": 0.96}, {"member": "cell 3, site 177", "note": "Its defect led to a lower form of the cell.", "r²SCAN": 0.19, "HSE06": 1.09, "DD-PBE0": 1.77, "HISS": 1.65, "HSE06, relaxed": 1.1}, {"member": "cell 4, site 130", "r²SCAN": 0.03, "HSE06": 0.96, "DD-PBE0": 1.64, "HISS": 1.49, "HSE06, relaxed": 0.97}, {"member": "cell 5, site 145", "r²SCAN": 0.15, "HSE06": 1.01, "DD-PBE0": 1.66, "HISS": 1.47, "HSE06, relaxed": 1.02}, {"member": "cell 6, site 138", "r²SCAN": -0.08, "HSE06": 0.82, "DD-PBE0": 1.49, "HISS": 1.33, "HSE06, relaxed": 0.85}, {"member": "cell 7, site 145", "r²SCAN": 0.23, "HSE06": 1.14, "DD-PBE0": 1.81, "HISS": 1.72, "HSE06, relaxed": 1.14}, {"member": "cell 8, site 130", "r²SCAN": 0.26, "HSE06": 1.13, "DD-PBE0": 1.78, "HISS": 1.6, "HSE06, relaxed": 1.15}], "agreement": {"margin": 0.05, "all methods": {"on_each_member's_sign": {"agree": 4, "disagree": 1, "too_close_to_tell": 3}, "on_each_pair's_order": {"agree": 20, "disagree": 0, "too_close_to_tell": 8}}, "HSE06 against r²SCAN": {"on_each_member's_sign": {"agree": 4, "disagree": 1, "too_close_to_tell": 3}, "on_each_pair's_order": {"agree": 21, "disagree": 0, "too_close_to_tell": 7}, "mean_difference": 0.895, "mean_absolute_difference_as_percent_of_the_mean_size": 702.0, "mean_absolute_difference_in_changes_between_members_as_percent_of_their_mean_size": 16.9}, "DD-PBE0 against r²SCAN": {"on_each_member's_sign": {"agree": 4, "disagree": 1, "too_close_to_tell": 3}, "on_each_pair's_order": {"agree": 20, "disagree": 0, "too_close_to_tell": 8}, "mean_difference": 1.56, "mean_absolute_difference_as_percent_of_the_mean_size": 1226.5, "mean_absolute_difference_in_changes_between_members_as_percent_of_their_mean_size": 24.2}, "HISS against r²SCAN": {"on_each_member's_sign": {"agree": 4, "disagree": 1, "too_close_to_tell": 3}, "on_each_pair's_order": {"agree": 20, "disagree": 0, "too_close_to_tell": 8}, "mean_difference": 1.41, "mean_absolute_difference_as_percent_of_the_mean_size": 1107.8, "mean_absolute_difference_in_changes_between_members_as_percent_of_their_mean_size": 46.5}, "HSE06, relaxed against r²SCAN": {"on_each_member's_sign": {"agree": 4, "disagree": 1, "too_close_to_tell": 3}, "on_each_pair's_order": {"agree": 21, "disagree": 0, "too_close_to_tell": 7}, "mean_difference": 0.907, "mean_absolute_difference_as_percent_of_the_mean_size": 711.8, "mean_absolute_difference_in_changes_between_members_as_percent_of_their_mean_size": 16.9}}}, {"quantity": "the level (+2/+1) over the valence edge, in eV", "methods_and_checks": ["Plane-wave PAW DFT in our DFT code, in periodic amorphous cells of about 72 metal atoms that a learned potential quenched and r²SCAN relaxed. r²SCAN found the structures, and the hybrids are single points there. DD-PBE0 has 1/ε∞ of exact exchange, and HISS is a double range-separated hybrid. Each site is an O that was chosen for having the largest share of its cell's highest filled level in r²SCAN. \"HSE06, relaxed\" is no single point, but has each structure converged again in HSE06. At each charge DFT relaxed starting structures about the site. Where a first round of those gave a form of the wanted sort, with an even number of electrons, a learned potential proposed more. The lowest form of that sort was taken, which needn't be the lowest in the cell. Where hops were searched, it then settled, step by step, into any lower minimum that it reaches with its charge kept, either over less than 0.2 eV or, if that minimum is no hop away, by a way no higher than its lowest hop. The film wasn't annealed about it. No atom comes or goes, and charge 0 is the perfect film. At +2 two O are bonded, as a peroxide. The first starts lay within about 3.5 Å of the chosen O, and were followed wherever they relaxed to. At +1 one hole is trapped, within 4.2 Å of the chosen O, and may lie on other atoms. A single hole counts as trapped if two atoms have at least 0.45 of its spin in r²SCAN, by Hirshfeld's moments. r²SCAN tends to spread a hole, and to distort the film too little about it. It may find none where a hybrid would, and the hybrids' single points may bind one too weakly. That, or a missed form, would make the correlation energy U too low. So a hole was also relaxed in HSE06 directly, with the metals pushed back from one O near the defect, and the spin set there. It began from r²SCAN's lowest minimum, or from the form with no hole, and r²SCAN's starts may include its result. In \"HSE06, relaxed\", levels and comparisons between sites take the lower of the two forms, unless that hole went over 4.2 Å away. Where it's over 0.1 eV the lower, those comparisons leave out the other methods' values that involve this charge, as a film's means always do. They leave out those values in every method where HSE06's hole didn't stay at the defect, and r²SCAN's lies over 0.2 eV above one that spread or went elsewhere. A formation energy has the Fermi level at the same method's conduction edge and has Kumagai and Oba's correction for a charge's images. A level (q/q′) is the Fermi level at which those charges' lowest forms tie. Unless they say otherwise, levels are counted from the same method's conduction edge in the perfect cell, with its atoms at rest, so a positive one is in the band. The valence edge is that cell's highest filled level, and a level under it means that the holes would rather be in the band. Two charges' forms may lie at different places, and what is calculated from both then includes the energy of that move. A site that has no such form, as one that traps nothing, has no value. At 30 sites of ten such defects in three compositions, r²SCAN's search was repeated with up to twice the starts and other random shakes. Of their 55 forms, 51 kept their energy within 0.05 eV. The other four differed by 0.3 to 0.5 eV (20 to 35% of r²SCAN's mean gap), two each way, so a search can miss a lower form. In cells four times as large, relaxed again in r²SCAN at the lower cutoff and with no new search, 55 formation energies moved by 0.13 eV, and 39 levels by 0.12 (root mean squares; both about 9% of that gap). Those of charged added O, of two holes and of two trapped electrons moved by up to 0.5. One lone hole spread further there. At the same structures, 16 r²SCAN levels differed in VASP by 0.04 eV, and 47 formation energies by 0.08 (root mean squares; 3 and 6% of that gap). From each method's conduction edge, 27 two-electron levels of added O, and of N, F or Cl in an O's place, lay on average 0.60 eV higher in r²SCAN than in the RPA with G₀W₀'s edge, and 0.42 higher in HSE06 (20 and 14% of G₀W₀'s gap). DD-PBE0's and HISS's differed from the RPA's by 2 and 4% of it (root mean squares). No energy or level of this defect in an amorphous film was compared with a measurement, so those and their trends with composition are unchecked. We found no sound measured energy of a peroxide of In, Ga or Zn. In crystals, the enthalpies of making Li₂O₂, SrO₂ and BaO₂ from their metals' oxides and O₂ were compared with measured ones, at 298 K and with r²SCAN's harmonic modes. HSE06's were too high by 0.29 eV for each added O (a root mean square; 49% of their size), which misses our bar of 0.2 eV, DD-PBE0's by 49%, HISS's by 41% and r²SCAN's by 27%. HSE06's changes between metals were off by 17% of the measured changes, within our bar of 50%. In crystalline β-Ga₂O₃ a spin resonance is put down to a hole that traps itself on one O, though that is disputed. r²SCAN's search found none there, which is a miss. HSE06's direct relaxation was added after that, and so doesn't count, but traps one, with its level 0.14 eV (3% of the gap) over the valence edge. HSE06's gap of amorphous InGaZnO₄ is 21% under measured ones, and DD-PBE0's and HISS's are 8 to 9% over."], "members": [{"member": "cell 1, site 160", "r²SCAN": -0.15, "HSE06": 0.95, "DD-PBE0": 1.66, "HISS": 1.58, "HSE06, relaxed": 0.96}, {"member": "cell 2, site 137", "r²SCAN": -0.02, "HSE06": 1.1, "DD-PBE0": 1.79, "HISS": 1.67, "HSE06, relaxed": 1.12}, {"member": "cell 3, site 177", "note": "Its defect led to a lower form of the cell. Its charges' forms lie 3.8 Å apart.", "r²SCAN": 0.26, "HSE06": 1.35, "DD-PBE0": 2.04, "HISS": 1.97, "HSE06, relaxed": 1.36}, {"member": "cell 4, site 130", "r²SCAN": -0.12, "HSE06": 1.0, "DD-PBE0": 1.71, "HISS": 1.61, "HSE06, relaxed": 1.03}, {"member": "cell 5, site 145", "note": "Its charges' forms lie 4.0 Å apart.", "r²SCAN": 0.23, "HSE06": 1.31, "DD-PBE0": 1.99, "HISS": 1.89, "HSE06, relaxed": 1.32}, {"member": "cell 6, site 138", "r²SCAN": -0.11, "HSE06": 1.03, "DD-PBE0": 1.73, "HISS": 1.62, "HSE06, relaxed": 1.06}, {"member": "cell 7, site 145", "note": "Its charges' forms lie 3.9 Å apart.", "r²SCAN": 0.4, "HSE06": 1.55, "DD-PBE0": 2.25, "HISS": 2.28, "HSE06, relaxed": 1.53}, {"member": "cell 8, site 130", "note": "Its charges' forms lie 6.5 Å apart.", "r²SCAN": 0.46, "HSE06": 1.48, "DD-PBE0": 2.1, "HISS": 1.87, "HSE06, relaxed": 1.5}], "agreement": {"margin": 0.05, "all methods": {"on_each_member's_sign": {"agree": 4, "disagree": 3, "too_close_to_tell": 1}, "on_each_pair's_order": {"agree": 20, "disagree": 2, "too_close_to_tell": 6}}, "HSE06 against r²SCAN": {"on_each_member's_sign": {"agree": 4, "disagree": 3, "too_close_to_tell": 1}, "on_each_pair's_order": {"agree": 23, "disagree": 1, "too_close_to_tell": 4}, "mean_difference": 1.1, "mean_absolute_difference_as_percent_of_the_mean_size": 504.0, "mean_absolute_difference_in_changes_between_members_as_percent_of_their_mean_size": 16.0}, "DD-PBE0 against r²SCAN": {"on_each_member's_sign": {"agree": 4, "disagree": 3, "too_close_to_tell": 1}, "on_each_pair's_order": {"agree": 23, "disagree": 1, "too_close_to_tell": 4}, "mean_difference": 1.79, "mean_absolute_difference_as_percent_of_the_mean_size": 818.3, "mean_absolute_difference_in_changes_between_members_as_percent_of_their_mean_size": 24.5}, "HISS against r²SCAN": {"on_each_member's_sign": {"agree": 4, "disagree": 3, "too_close_to_tell": 1}, "on_each_pair's_order": {"agree": 20, "disagree": 2, "too_close_to_tell": 6}, "mean_difference": 1.69, "mean_absolute_difference_as_percent_of_the_mean_size": 773.7, "mean_absolute_difference_in_changes_between_members_as_percent_of_their_mean_size": 45.9}, "HSE06, relaxed against r²SCAN": {"on_each_member's_sign": {"agree": 4, "disagree": 3, "too_close_to_tell": 1}, "on_each_pair's_order": {"agree": 23, "disagree": 0, "too_close_to_tell": 5}, "mean_difference": 1.12, "mean_absolute_difference_as_percent_of_the_mean_size": 510.3, "mean_absolute_difference_in_changes_between_members_as_percent_of_their_mean_size": 16.4}}}, {"quantity": "the level (+1/0) over the valence edge, in eV", "methods_and_checks": ["Plane-wave PAW DFT in our DFT code, in periodic amorphous cells of about 72 metal atoms that a learned potential quenched and r²SCAN relaxed. r²SCAN found the structures, and the hybrids are single points there. DD-PBE0 has 1/ε∞ of exact exchange, and HISS is a double range-separated hybrid. Each site is an O that was chosen for having the largest share of its cell's highest filled level in r²SCAN. \"HSE06, relaxed\" is no single point, but has each structure converged again in HSE06. At each charge DFT relaxed starting structures about the site. Where a first round of those gave a form of the wanted sort, with an even number of electrons, a learned potential proposed more. The lowest form of that sort was taken, which needn't be the lowest in the cell. Where hops were searched, it then settled, step by step, into any lower minimum that it reaches with its charge kept, either over less than 0.2 eV or, if that minimum is no hop away, by a way no higher than its lowest hop. The film wasn't annealed about it. No atom comes or goes, and charge 0 is the perfect film. At +2 two O are bonded, as a peroxide. The first starts lay within about 3.5 Å of the chosen O, and were followed wherever they relaxed to. At +1 one hole is trapped, within 4.2 Å of the chosen O, and may lie on other atoms. A single hole counts as trapped if two atoms have at least 0.45 of its spin in r²SCAN, by Hirshfeld's moments. r²SCAN tends to spread a hole, and to distort the film too little about it. It may find none where a hybrid would, and the hybrids' single points may bind one too weakly. That, or a missed form, would make the correlation energy U too low. So a hole was also relaxed in HSE06 directly, with the metals pushed back from one O near the defect, and the spin set there. It began from r²SCAN's lowest minimum, or from the form with no hole, and r²SCAN's starts may include its result. In \"HSE06, relaxed\", levels and comparisons between sites take the lower of the two forms, unless that hole went over 4.2 Å away. Where it's over 0.1 eV the lower, those comparisons leave out the other methods' values that involve this charge, as a film's means always do. They leave out those values in every method where HSE06's hole didn't stay at the defect, and r²SCAN's lies over 0.2 eV above one that spread or went elsewhere. A formation energy has the Fermi level at the same method's conduction edge and has Kumagai and Oba's correction for a charge's images. A level (q/q′) is the Fermi level at which those charges' lowest forms tie. Unless they say otherwise, levels are counted from the same method's conduction edge in the perfect cell, with its atoms at rest, so a positive one is in the band. The valence edge is that cell's highest filled level, and a level under it means that the holes would rather be in the band. Two charges' forms may lie at different places, and what is calculated from both then includes the energy of that move. A site that has no such form, as one that traps nothing, has no value. At 30 sites of ten such defects in three compositions, r²SCAN's search was repeated with up to twice the starts and other random shakes. Of their 55 forms, 51 kept their energy within 0.05 eV. The other four differed by 0.3 to 0.5 eV (20 to 35% of r²SCAN's mean gap), two each way, so a search can miss a lower form. In cells four times as large, relaxed again in r²SCAN at the lower cutoff and with no new search, 55 formation energies moved by 0.13 eV, and 39 levels by 0.12 (root mean squares; both about 9% of that gap). Those of charged added O, of two holes and of two trapped electrons moved by up to 0.5. One lone hole spread further there. At the same structures, 16 r²SCAN levels differed in VASP by 0.04 eV, and 47 formation energies by 0.08 (root mean squares; 3 and 6% of that gap). From each method's conduction edge, 27 two-electron levels of added O, and of N, F or Cl in an O's place, lay on average 0.60 eV higher in r²SCAN than in the RPA with G₀W₀'s edge, and 0.42 higher in HSE06 (20 and 14% of G₀W₀'s gap). DD-PBE0's and HISS's differed from the RPA's by 2 and 4% of it (root mean squares). No energy or level of this defect in an amorphous film was compared with a measurement, so those and their trends with composition are unchecked. We found no sound measured energy of a peroxide of In, Ga or Zn. In crystals, the enthalpies of making Li₂O₂, SrO₂ and BaO₂ from their metals' oxides and O₂ were compared with measured ones, at 298 K and with r²SCAN's harmonic modes. HSE06's were too high by 0.29 eV for each added O (a root mean square; 49% of their size), which misses our bar of 0.2 eV, DD-PBE0's by 49%, HISS's by 41% and r²SCAN's by 27%. HSE06's changes between metals were off by 17% of the measured changes, within our bar of 50%. In crystalline β-Ga₂O₃ a spin resonance is put down to a hole that traps itself on one O, though that is disputed. r²SCAN's search found none there, which is a miss. HSE06's direct relaxation was added after that, and so doesn't count, but traps one, with its level 0.14 eV (3% of the gap) over the valence edge. HSE06's gap of amorphous InGaZnO₄ is 21% under measured ones, and DD-PBE0's and HISS's are 8 to 9% over."], "members": [{"member": "cell 1, site 160", "r²SCAN": 0.09, "HSE06": 0.77, "DD-PBE0": 1.42, "HISS": 1.19, "HSE06, relaxed": 0.78}, {"member": "cell 2, site 137", "r²SCAN": 0.13, "HSE06": 0.8, "DD-PBE0": 1.45, "HISS": 1.24, "HSE06, relaxed": 0.81}, {"member": "cell 3, site 177", "note": "Its defect led to a lower form of the cell.", "r²SCAN": 0.12, "HSE06": 0.82, "DD-PBE0": 1.49, "HISS": 1.32, "HSE06, relaxed": 0.84}, {"member": "cell 4, site 130", "r²SCAN": 0.18, "HSE06": 0.91, "DD-PBE0": 1.57, "HISS": 1.37, "HSE06, relaxed": 0.9}, {"member": "cell 5, site 145", "r²SCAN": 0.06, "HSE06": 0.7, "DD-PBE0": 1.33, "HISS": 1.05, "HSE06, relaxed": 0.73}, {"member": "cell 6, site 138", "r²SCAN": -0.04, "HSE06": 0.6, "DD-PBE0": 1.25, "HISS": 1.03, "HSE06, relaxed": 0.64}, {"member": "cell 7, site 145", "r²SCAN": 0.07, "HSE06": 0.72, "DD-PBE0": 1.37, "HISS": 1.15, "HSE06, relaxed": 0.75}, {"member": "cell 8, site 130", "r²SCAN": 0.07, "HSE06": 0.78, "DD-PBE0": 1.47, "HISS": 1.33, "HSE06, relaxed": 0.8}], "agreement": {"margin": 0.05, "all methods": {"on_each_member's_sign": {"agree": 7, "disagree": 0, "too_close_to_tell": 1}, "on_each_pair's_order": {"agree": 12, "disagree": 1, "too_close_to_tell": 15}}, "HSE06 against r²SCAN": {"on_each_member's_sign": {"agree": 7, "disagree": 0, "too_close_to_tell": 1}, "on_each_pair's_order": {"agree": 15, "disagree": 0, "too_close_to_tell": 13}, "mean_difference": 0.677, "mean_absolute_difference_as_percent_of_the_mean_size": 713.2, "mean_absolute_difference_in_changes_between_members_as_percent_of_their_mean_size": 55.3}, "DD-PBE0 against r²SCAN": {"on_each_member's_sign": {"agree": 7, "disagree": 0, "too_close_to_tell": 1}, "on_each_pair's_order": {"agree": 15, "disagree": 0, "too_close_to_tell": 13}, "mean_difference": 1.33, "mean_absolute_difference_as_percent_of_the_mean_size": 1403.9, "mean_absolute_difference_in_changes_between_members_as_percent_of_their_mean_size": 79.1}, "HISS against r²SCAN": {"on_each_member's_sign": {"agree": 7, "disagree": 0, "too_close_to_tell": 1}, "on_each_pair's_order": {"agree": 12, "disagree": 1, "too_close_to_tell": 15}, "mean_difference": 1.12, "mean_absolute_difference_as_percent_of_the_mean_size": 1184.2, "mean_absolute_difference_in_changes_between_members_as_percent_of_their_mean_size": 139.8}, "HSE06, relaxed against r²SCAN": {"on_each_member's_sign": {"agree": 7, "disagree": 0, "too_close_to_tell": 1}, "on_each_pair's_order": {"agree": 15, "disagree": 0, "too_close_to_tell": 13}, "mean_difference": 0.696, "mean_absolute_difference_as_percent_of_the_mean_size": 732.9, "mean_absolute_difference_in_changes_between_members_as_percent_of_their_mean_size": 36.4}}}, {"quantity": "the correlation energy U, which is the second electron's level less the first's, in eV", "methods_and_checks": ["Plane-wave PAW DFT in our DFT code, in periodic amorphous cells of about 72 metal atoms that a learned potential quenched and r²SCAN relaxed. r²SCAN found the structures, and the hybrids are single points there. DD-PBE0 has 1/ε∞ of exact exchange, and HISS is a double range-separated hybrid. Each site is an O that was chosen for having the largest share of its cell's highest filled level in r²SCAN. \"HSE06, relaxed\" is no single point, but has each structure converged again in HSE06. At each charge DFT relaxed starting structures about the site. Where a first round of those gave a form of the wanted sort, with an even number of electrons, a learned potential proposed more. The lowest form of that sort was taken, which needn't be the lowest in the cell. Where hops were searched, it then settled, step by step, into any lower minimum that it reaches with its charge kept, either over less than 0.2 eV or, if that minimum is no hop away, by a way no higher than its lowest hop. The film wasn't annealed about it. No atom comes or goes, and charge 0 is the perfect film. At +2 two O are bonded, as a peroxide. The first starts lay within about 3.5 Å of the chosen O, and were followed wherever they relaxed to. At +1 one hole is trapped, within 4.2 Å of the chosen O, and may lie on other atoms. A single hole counts as trapped if two atoms have at least 0.45 of its spin in r²SCAN, by Hirshfeld's moments. r²SCAN tends to spread a hole, and to distort the film too little about it. It may find none where a hybrid would, and the hybrids' single points may bind one too weakly. That, or a missed form, would make the correlation energy U too low. So a hole was also relaxed in HSE06 directly, with the metals pushed back from one O near the defect, and the spin set there. It began from r²SCAN's lowest minimum, or from the form with no hole, and r²SCAN's starts may include its result. In \"HSE06, relaxed\", levels and comparisons between sites take the lower of the two forms, unless that hole went over 4.2 Å away. Where it's over 0.1 eV the lower, those comparisons leave out the other methods' values that involve this charge, as a film's means always do. They leave out those values in every method where HSE06's hole didn't stay at the defect, and r²SCAN's lies over 0.2 eV above one that spread or went elsewhere. A formation energy has the Fermi level at the same method's conduction edge and has Kumagai and Oba's correction for a charge's images. A level (q/q′) is the Fermi level at which those charges' lowest forms tie. Unless they say otherwise, levels are counted from the same method's conduction edge in the perfect cell, with its atoms at rest, so a positive one is in the band. The valence edge is that cell's highest filled level, and a level under it means that the holes would rather be in the band. Two charges' forms may lie at different places, and what is calculated from both then includes the energy of that move. A site that has no such form, as one that traps nothing, has no value. At 30 sites of ten such defects in three compositions, r²SCAN's search was repeated with up to twice the starts and other random shakes. Of their 55 forms, 51 kept their energy within 0.05 eV. The other four differed by 0.3 to 0.5 eV (20 to 35% of r²SCAN's mean gap), two each way, so a search can miss a lower form. In cells four times as large, relaxed again in r²SCAN at the lower cutoff and with no new search, 55 formation energies moved by 0.13 eV, and 39 levels by 0.12 (root mean squares; both about 9% of that gap). Those of charged added O, of two holes and of two trapped electrons moved by up to 0.5. One lone hole spread further there. At the same structures, 16 r²SCAN levels differed in VASP by 0.04 eV, and 47 formation energies by 0.08 (root mean squares; 3 and 6% of that gap). From each method's conduction edge, 27 two-electron levels of added O, and of N, F or Cl in an O's place, lay on average 0.60 eV higher in r²SCAN than in the RPA with G₀W₀'s edge, and 0.42 higher in HSE06 (20 and 14% of G₀W₀'s gap). DD-PBE0's and HISS's differed from the RPA's by 2 and 4% of it (root mean squares). No energy or level of this defect in an amorphous film was compared with a measurement, so those and their trends with composition are unchecked. We found no sound measured energy of a peroxide of In, Ga or Zn. In crystals, the enthalpies of making Li₂O₂, SrO₂ and BaO₂ from their metals' oxides and O₂ were compared with measured ones, at 298 K and with r²SCAN's harmonic modes. HSE06's were too high by 0.29 eV for each added O (a root mean square; 49% of their size), which misses our bar of 0.2 eV, DD-PBE0's by 49%, HISS's by 41% and r²SCAN's by 27%. HSE06's changes between metals were off by 17% of the measured changes, within our bar of 50%. In crystalline β-Ga₂O₃ a spin resonance is put down to a hole that traps itself on one O, though that is disputed. r²SCAN's search found none there, which is a miss. HSE06's direct relaxation was added after that, and so doesn't count, but traps one, with its level 0.14 eV (3% of the gap) over the valence edge. HSE06's gap of amorphous InGaZnO₄ is 21% under measured ones, and DD-PBE0's and HISS's are 8 to 9% over."], "members": [{"member": "cell 1, site 160", "r²SCAN": 0.24, "HSE06": -0.18, "DD-PBE0": -0.24, "HISS": -0.39, "HSE06, relaxed": -0.18}, {"member": "cell 2, site 137", "r²SCAN": 0.16, "HSE06": -0.3, "DD-PBE0": -0.35, "HISS": -0.43, "HSE06, relaxed": -0.31}, {"member": "cell 3, site 177", "note": "Its defect led to a lower form of the cell. Its charges' forms lie 3.8 Å apart.", "r²SCAN": -0.14, "HSE06": -0.52, "DD-PBE0": -0.55, "HISS": -0.65, "HSE06, relaxed": -0.51}, {"member": "cell 4, site 130", "r²SCAN": 0.3, "HSE06": -0.1, "DD-PBE0": -0.14, "HISS": -0.23, "HSE06, relaxed": -0.13}, {"member": "cell 5, site 145", "note": "Its charges' forms lie 4.0 Å apart.", "r²SCAN": -0.17, "HSE06": -0.6, "DD-PBE0": -0.66, "HISS": -0.84, "HSE06, relaxed": -0.58}, {"member": "cell 6, site 138", "r²SCAN": 0.07, "HSE06": -0.43, "DD-PBE0": -0.48, "HISS": -0.6, "HSE06, relaxed": -0.42}, {"member": "cell 7, site 145", "note": "Its charges' forms lie 3.9 Å apart.", "r²SCAN": -0.33, "HSE06": -0.83, "DD-PBE0": -0.89, "HISS": -1.13, "HSE06, relaxed": -0.79}, {"member": "cell 8, site 130", "note": "Its charges' forms lie 6.5 Å apart.", "r²SCAN": -0.39, "HSE06": -0.7, "DD-PBE0": -0.63, "HISS": -0.54, "HSE06, relaxed": -0.69}], "agreement": {"margin": 0.05, "all methods": {"on_each_member's_sign": {"agree": 4, "disagree": 4}, "on_each_pair's_order": {"agree": 20, "disagree": 4, "too_close_to_tell": 4}}, "HSE06 against r²SCAN": {"on_each_member's_sign": {"agree": 4, "disagree": 4}, "on_each_pair's_order": {"agree": 26, "disagree": 1, "too_close_to_tell": 1}, "mean_difference": -0.425, "mean_absolute_difference_as_percent_of_the_mean_size": 188.9, "mean_absolute_difference_in_changes_between_members_as_percent_of_their_mean_size": 23.9}, "DD-PBE0 against r²SCAN": {"on_each_member's_sign": {"agree": 4, "disagree": 4}, "on_each_pair's_order": {"agree": 25, "disagree": 1, "too_close_to_tell": 2}, "mean_difference": -0.46, "mean_absolute_difference_as_percent_of_the_mean_size": 204.4, "mean_absolute_difference_in_changes_between_members_as_percent_of_their_mean_size": 35.6}, "HISS against r²SCAN": {"on_each_member's_sign": {"agree": 4, "disagree": 4}, "on_each_pair's_order": {"agree": 21, "disagree": 4, "too_close_to_tell": 3}, "mean_difference": -0.569, "mean_absolute_difference_as_percent_of_the_mean_size": 252.8, "mean_absolute_difference_in_changes_between_members_as_percent_of_their_mean_size": 65.4}, "HSE06, relaxed against r²SCAN": {"on_each_member's_sign": {"agree": 4, "disagree": 4}, "on_each_pair's_order": {"agree": 25, "disagree": 1, "too_close_to_tell": 2}, "mean_difference": -0.419, "mean_absolute_difference_as_percent_of_the_mean_size": 186.1, "mean_absolute_difference_in_changes_between_members_as_percent_of_their_mean_size": 22.4}}}, {"quantity": "the formation energy at charge +2, in eV", "methods_and_checks": ["Plane-wave PAW DFT in our DFT code, in periodic amorphous cells of about 72 metal atoms that a learned potential quenched and r²SCAN relaxed. r²SCAN found the structures, and the hybrids are single points there. DD-PBE0 has 1/ε∞ of exact exchange, and HISS is a double range-separated hybrid. Each site is an O that was chosen for having the largest share of its cell's highest filled level in r²SCAN. \"HSE06, relaxed\" is no single point, but has each structure converged again in HSE06. At each charge DFT relaxed starting structures about the site. Where a first round of those gave a form of the wanted sort, with an even number of electrons, a learned potential proposed more. The lowest form of that sort was taken, which needn't be the lowest in the cell. Where hops were searched, it then settled, step by step, into any lower minimum that it reaches with its charge kept, either over less than 0.2 eV or, if that minimum is no hop away, by a way no higher than its lowest hop. The film wasn't annealed about it. No atom comes or goes, and charge 0 is the perfect film. At +2 two O are bonded, as a peroxide. The first starts lay within about 3.5 Å of the chosen O, and were followed wherever they relaxed to. At +1 one hole is trapped, within 4.2 Å of the chosen O, and may lie on other atoms. A single hole counts as trapped if two atoms have at least 0.45 of its spin in r²SCAN, by Hirshfeld's moments. r²SCAN tends to spread a hole, and to distort the film too little about it. It may find none where a hybrid would, and the hybrids' single points may bind one too weakly. That, or a missed form, would make the correlation energy U too low. So a hole was also relaxed in HSE06 directly, with the metals pushed back from one O near the defect, and the spin set there. It began from r²SCAN's lowest minimum, or from the form with no hole, and r²SCAN's starts may include its result. In \"HSE06, relaxed\", levels and comparisons between sites take the lower of the two forms, unless that hole went over 4.2 Å away. Where it's over 0.1 eV the lower, those comparisons leave out the other methods' values that involve this charge, as a film's means always do. They leave out those values in every method where HSE06's hole didn't stay at the defect, and r²SCAN's lies over 0.2 eV above one that spread or went elsewhere. A formation energy has the Fermi level at the same method's conduction edge and has Kumagai and Oba's correction for a charge's images. A level (q/q′) is the Fermi level at which those charges' lowest forms tie. Unless they say otherwise, levels are counted from the same method's conduction edge in the perfect cell, with its atoms at rest, so a positive one is in the band. The valence edge is that cell's highest filled level, and a level under it means that the holes would rather be in the band. Two charges' forms may lie at different places, and what is calculated from both then includes the energy of that move. A site that has no such form, as one that traps nothing, has no value. At 30 sites of ten such defects in three compositions, r²SCAN's search was repeated with up to twice the starts and other random shakes. Of their 55 forms, 51 kept their energy within 0.05 eV. The other four differed by 0.3 to 0.5 eV (20 to 35% of r²SCAN's mean gap), two each way, so a search can miss a lower form. In cells four times as large, relaxed again in r²SCAN at the lower cutoff and with no new search, 55 formation energies moved by 0.13 eV, and 39 levels by 0.12 (root mean squares; both about 9% of that gap). Those of charged added O, of two holes and of two trapped electrons moved by up to 0.5. One lone hole spread further there. At the same structures, 16 r²SCAN levels differed in VASP by 0.04 eV, and 47 formation energies by 0.08 (root mean squares; 3 and 6% of that gap). From each method's conduction edge, 27 two-electron levels of added O, and of N, F or Cl in an O's place, lay on average 0.60 eV higher in r²SCAN than in the RPA with G₀W₀'s edge, and 0.42 higher in HSE06 (20 and 14% of G₀W₀'s gap). DD-PBE0's and HISS's differed from the RPA's by 2 and 4% of it (root mean squares). No energy or level of this defect in an amorphous film was compared with a measurement, so those and their trends with composition are unchecked. We found no sound measured energy of a peroxide of In, Ga or Zn. In crystals, the enthalpies of making Li₂O₂, SrO₂ and BaO₂ from their metals' oxides and O₂ were compared with measured ones, at 298 K and with r²SCAN's harmonic modes. HSE06's were too high by 0.29 eV for each added O (a root mean square; 49% of their size), which misses our bar of 0.2 eV, DD-PBE0's by 49%, HISS's by 41% and r²SCAN's by 27%. HSE06's changes between metals were off by 17% of the measured changes, within our bar of 50%. In crystalline β-Ga₂O₃ a spin resonance is put down to a hole that traps itself on one O, though that is disputed. r²SCAN's search found none there, which is a miss. HSE06's direct relaxation was added after that, and so doesn't count, but traps one, with its level 0.14 eV (3% of the gap) over the valence edge. HSE06's gap of amorphous InGaZnO₄ is 21% under measured ones, and DD-PBE0's and HISS's are 8 to 9% over."], "members": [{"member": "cell 1, site 160", "r²SCAN": 4.23, "HSE06": 4.67, "DD-PBE0": 5.68, "HISS": 5.59, "HSE06, relaxed": 4.72}, {"member": "cell 2, site 137", "r²SCAN": 4.02, "HSE06": 4.47, "DD-PBE0": 5.52, "HISS": 5.53, "HSE06, relaxed": 4.5}, {"member": "cell 3, site 177", "note": "Its defect led to a lower form of the cell.", "r²SCAN": 3.61, "HSE06": 4.04, "DD-PBE0": 5.07, "HISS": 4.98, "HSE06, relaxed": 4.1}, {"member": "cell 4, site 130", "r²SCAN": 3.97, "HSE06": 4.38, "DD-PBE0": 5.41, "HISS": 5.37, "HSE06, relaxed": 4.4}, {"member": "cell 5, site 145", "r²SCAN": 4.01, "HSE06": 4.52, "DD-PBE0": 5.58, "HISS": 5.6, "HSE06, relaxed": 4.59}, {"member": "cell 6, site 138", "r²SCAN": 3.51, "HSE06": 3.95, "DD-PBE0": 4.99, "HISS": 4.91, "HSE06, relaxed": 3.99}, {"member": "cell 7, site 145", "r²SCAN": 3.62, "HSE06": 4.0, "DD-PBE0": 5.02, "HISS": 4.82, "HSE06, relaxed": 4.05}, {"member": "cell 8, site 130", "r²SCAN": 3.31, "HSE06": 3.81, "DD-PBE0": 4.89, "HISS": 4.89, "HSE06, relaxed": 3.86}], "agreement": {"margin": 0.05, "all methods": {"on_each_member's_sign": {"agree": 8, "disagree": 0}, "on_each_pair's_order": {"agree": 20, "disagree": 2, "too_close_to_tell": 6}}, "HSE06 against r²SCAN": {"on_each_member's_sign": {"agree": 8, "disagree": 0}, "on_each_pair's_order": {"agree": 23, "disagree": 0, "too_close_to_tell": 5}, "mean_difference": 0.445, "mean_absolute_difference_as_percent_of_the_mean_size": 11.8, "mean_absolute_difference_in_changes_between_members_as_percent_of_their_mean_size": 13.5}, "DD-PBE0 against r²SCAN": {"on_each_member's_sign": {"agree": 8, "disagree": 0}, "on_each_pair's_order": {"agree": 23, "disagree": 0, "too_close_to_tell": 5}, "mean_difference": 1.48, "mean_absolute_difference_as_percent_of_the_mean_size": 39.2, "mean_absolute_difference_in_changes_between_members_as_percent_of_their_mean_size": 19.7}, "HISS against r²SCAN": {"on_each_member's_sign": {"agree": 8, "disagree": 0}, "on_each_pair's_order": {"agree": 20, "disagree": 2, "too_close_to_tell": 6}, "mean_difference": 1.43, "mean_absolute_difference_as_percent_of_the_mean_size": 37.7, "mean_absolute_difference_in_changes_between_members_as_percent_of_their_mean_size": 40.3}, "HSE06, relaxed against r²SCAN": {"on_each_member's_sign": {"agree": 8, "disagree": 0}, "on_each_pair's_order": {"agree": 24, "disagree": 0, "too_close_to_tell": 4}, "mean_difference": 0.491, "mean_absolute_difference_as_percent_of_the_mean_size": 13.0, "mean_absolute_difference_in_changes_between_members_as_percent_of_their_mean_size": 16.0}}}, {"quantity": "the formation energy at charge +1, in eV", "methods_and_checks": ["Plane-wave PAW DFT in our DFT code, in periodic amorphous cells of about 72 metal atoms that a learned potential quenched and r²SCAN relaxed. r²SCAN found the structures, and the hybrids are single points there. DD-PBE0 has 1/ε∞ of exact exchange, and HISS is a double range-separated hybrid. Each site is an O that was chosen for having the largest share of its cell's highest filled level in r²SCAN. \"HSE06, relaxed\" is no single point, but has each structure converged again in HSE06. At each charge DFT relaxed starting structures about the site. Where a first round of those gave a form of the wanted sort, with an even number of electrons, a learned potential proposed more. The lowest form of that sort was taken, which needn't be the lowest in the cell. Where hops were searched, it then settled, step by step, into any lower minimum that it reaches with its charge kept, either over less than 0.2 eV or, if that minimum is no hop away, by a way no higher than its lowest hop. The film wasn't annealed about it. No atom comes or goes, and charge 0 is the perfect film. At +2 two O are bonded, as a peroxide. The first starts lay within about 3.5 Å of the chosen O, and were followed wherever they relaxed to. At +1 one hole is trapped, within 4.2 Å of the chosen O, and may lie on other atoms. A single hole counts as trapped if two atoms have at least 0.45 of its spin in r²SCAN, by Hirshfeld's moments. r²SCAN tends to spread a hole, and to distort the film too little about it. It may find none where a hybrid would, and the hybrids' single points may bind one too weakly. That, or a missed form, would make the correlation energy U too low. So a hole was also relaxed in HSE06 directly, with the metals pushed back from one O near the defect, and the spin set there. It began from r²SCAN's lowest minimum, or from the form with no hole, and r²SCAN's starts may include its result. In \"HSE06, relaxed\", levels and comparisons between sites take the lower of the two forms, unless that hole went over 4.2 Å away. Where it's over 0.1 eV the lower, those comparisons leave out the other methods' values that involve this charge, as a film's means always do. They leave out those values in every method where HSE06's hole didn't stay at the defect, and r²SCAN's lies over 0.2 eV above one that spread or went elsewhere. A formation energy has the Fermi level at the same method's conduction edge and has Kumagai and Oba's correction for a charge's images. A level (q/q′) is the Fermi level at which those charges' lowest forms tie. Unless they say otherwise, levels are counted from the same method's conduction edge in the perfect cell, with its atoms at rest, so a positive one is in the band. The valence edge is that cell's highest filled level, and a level under it means that the holes would rather be in the band. Two charges' forms may lie at different places, and what is calculated from both then includes the energy of that move. A site that has no such form, as one that traps nothing, has no value. At 30 sites of ten such defects in three compositions, r²SCAN's search was repeated with up to twice the starts and other random shakes. Of their 55 forms, 51 kept their energy within 0.05 eV. The other four differed by 0.3 to 0.5 eV (20 to 35% of r²SCAN's mean gap), two each way, so a search can miss a lower form. In cells four times as large, relaxed again in r²SCAN at the lower cutoff and with no new search, 55 formation energies moved by 0.13 eV, and 39 levels by 0.12 (root mean squares; both about 9% of that gap). Those of charged added O, of two holes and of two trapped electrons moved by up to 0.5. One lone hole spread further there. At the same structures, 16 r²SCAN levels differed in VASP by 0.04 eV, and 47 formation energies by 0.08 (root mean squares; 3 and 6% of that gap). From each method's conduction edge, 27 two-electron levels of added O, and of N, F or Cl in an O's place, lay on average 0.60 eV higher in r²SCAN than in the RPA with G₀W₀'s edge, and 0.42 higher in HSE06 (20 and 14% of G₀W₀'s gap). DD-PBE0's and HISS's differed from the RPA's by 2 and 4% of it (root mean squares). No energy or level of this defect in an amorphous film was compared with a measurement, so those and their trends with composition are unchecked. We found no sound measured energy of a peroxide of In, Ga or Zn. In crystals, the enthalpies of making Li₂O₂, SrO₂ and BaO₂ from their metals' oxides and O₂ were compared with measured ones, at 298 K and with r²SCAN's harmonic modes. HSE06's were too high by 0.29 eV for each added O (a root mean square; 49% of their size), which misses our bar of 0.2 eV, DD-PBE0's by 49%, HISS's by 41% and r²SCAN's by 27%. HSE06's changes between metals were off by 17% of the measured changes, within our bar of 50%. In crystalline β-Ga₂O₃ a spin resonance is put down to a hole that traps itself on one O, though that is disputed. r²SCAN's search found none there, which is a miss. HSE06's direct relaxation was added after that, and so doesn't count, but traps one, with its level 0.14 eV (3% of the gap) over the valence edge. HSE06's gap of amorphous InGaZnO₄ is 21% under measured ones, and DD-PBE0's and HISS's are 8 to 9% over."], "members": [{"member": "cell 1, site 160", "r²SCAN": 2.0, "HSE06": 2.43, "DD-PBE0": 2.96, "HISS": 2.99, "HSE06, relaxed": 2.45}, {"member": "cell 2, site 137", "r²SCAN": 1.93, "HSE06": 2.39, "DD-PBE0": 2.93, "HISS": 2.98, "HSE06, relaxed": 2.4}, {"member": "cell 3, site 177", "note": "Its defect led to a lower form of the cell.", "r²SCAN": 1.87, "HSE06": 2.28, "DD-PBE0": 2.81, "HISS": 2.81, "HSE06, relaxed": 2.31}, {"member": "cell 4, site 130", "r²SCAN": 1.84, "HSE06": 2.24, "DD-PBE0": 2.77, "HISS": 2.8, "HSE06, relaxed": 2.27}, {"member": "cell 5, site 145", "r²SCAN": 2.09, "HSE06": 2.56, "DD-PBE0": 3.12, "HISS": 3.22, "HSE06, relaxed": 2.59}, {"member": "cell 6, site 138", "r²SCAN": 1.72, "HSE06": 2.19, "DD-PBE0": 2.73, "HISS": 2.75, "HSE06, relaxed": 2.21}, {"member": "cell 7, site 145", "r²SCAN": 1.97, "HSE06": 2.42, "DD-PBE0": 2.95, "HISS": 2.98, "HSE06, relaxed": 2.42}, {"member": "cell 8, site 130", "r²SCAN": 1.85, "HSE06": 2.26, "DD-PBE0": 2.76, "HISS": 2.71, "HSE06, relaxed": 2.28}], "agreement": {"margin": 0.05, "all methods": {"on_each_member's_sign": {"agree": 8, "disagree": 0}, "on_each_pair's_order": {"agree": 20, "disagree": 0, "too_close_to_tell": 8}}, "HSE06 against r²SCAN": {"on_each_member's_sign": {"agree": 8, "disagree": 0}, "on_each_pair's_order": {"agree": 21, "disagree": 0, "too_close_to_tell": 7}, "mean_difference": 0.438, "mean_absolute_difference_as_percent_of_the_mean_size": 22.9, "mean_absolute_difference_in_changes_between_members_as_percent_of_their_mean_size": 25.2}, "DD-PBE0 against r²SCAN": {"on_each_member's_sign": {"agree": 8, "disagree": 0}, "on_each_pair's_order": {"agree": 20, "disagree": 0, "too_close_to_tell": 8}, "mean_difference": 0.97, "mean_absolute_difference_as_percent_of_the_mean_size": 50.8, "mean_absolute_difference_in_changes_between_members_as_percent_of_their_mean_size": 37.8}, "HISS against r²SCAN": {"on_each_member's_sign": {"agree": 8, "disagree": 0}, "on_each_pair's_order": {"agree": 20, "disagree": 0, "too_close_to_tell": 8}, "mean_difference": 0.996, "mean_absolute_difference_as_percent_of_the_mean_size": 52.2, "mean_absolute_difference_in_changes_between_members_as_percent_of_their_mean_size": 70.1}, "HSE06, relaxed against r²SCAN": {"on_each_member's_sign": {"agree": 8, "disagree": 0}, "on_each_pair's_order": {"agree": 22, "disagree": 0, "too_close_to_tell": 6}, "mean_difference": 0.457, "mean_absolute_difference_as_percent_of_the_mean_size": 24.0, "mean_absolute_difference_in_changes_between_members_as_percent_of_their_mean_size": 23.1}}}]}